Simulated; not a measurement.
{"formula": "SrAuAl", "space_group": "P-6m2", "property": "Mössbauer parameters", "of": {"nucleus": "197Au"}, "method": {"name": "r²SCAN", "program": "dft", "known_error": "Those of linear gold(I) were 11 to 38% too small, and those of square-planar gold(III) up to 1.9 mm/s off, most of all where the measured one is near zero."}, "notes": ["Spin–orbit coupling is left out, which can move the gradients at and beside Au. In our tests it moved some heavy elements' by next to nothing, and Bi's in Bi₂Se₃ by over half.", "The line was fitted to shifts from −1.47 to +2.45 mm/s, so one outside that range may be further off."], "caution": "The crystal's structure or ground state is in some doubt; see the notes after the results.", "structure": {"cell": {"a": 4.504, "c": 4.424}, "sites": [["Sr", "1a", 0, 0, 0], ["Au", "1d", "1/3", "2/3", 0.5], ["Al", "1f", "2/3", "1/3", 0.5]], "relaxed_in": "r²SCAN", "starting_structure": "a calculated one from the Alexandria database"}, "values": {"sites": {"Au": {"isomer_shift_mm_per_s": null, "quadrupole_splitting_mm_per_s": 3.68, "Vzz_1e21_V_per_m2": 34.7, "asymmetry": 0, "Vzz_axis": "along c"}}}, "ground_state": {"method": "r²SCAN", "program": "dft", "energy_above_hull_meV_per_atom": 48, "magnetic_order": "none"}, "notes_on_the_results": {"notes": ["The parameters are for atoms at rest. Velocities are for the γ ray of 77.3 keV. The splitting has the sign of eQVzz, for the ground level's tabulated quadrupole moment Q of +547 mb (Stone, IAEA, INDC(NDS)-0833, 2021).", "At Au the isomer shift comes out as +5.82 mm/s.", "By Löwdin's projections in the DFT code, Au's d orbitals hold 9.62 electrons, and dxy + dx²−y² − (dxz + dyz)/2 − dz² is −0.07, with z along the axis of Vzz. These counts move charge from anions to cations, so they compare only between sites with like neighbours, and to about 0.03 electron. A positive imbalance makes Vzz more positive, but uneven p orbitals, which aren't counted, often outweigh it.", "The isomer shift is against a source in Pt, from the density at the nucleus by a straight line that is fitted to the measured shifts of 12 sites. It misses those by nearly a fifth of their range, so the shift isn't given as a value.", "The remaining notes are on the crystal's structure and ground state.", "The crystal lies 48 meV per atom above another structure of this formula, one from Alexandria in space group P2_13."]}, "run_times": {"this_property": ["r²SCAN single point with electric field gradients (3 atoms, 25×25×25 k-mesh): 1.8 min on 4 vCPUs (Intel Xeon).", "r²SCAN single point with electric field gradients on a coarser k-mesh as a check (3 atoms, 6,156 k-points): 23 s on 4 vCPUs (Intel Xeon).", "r²SCAN single point (3 atoms, 15×15×15 k-mesh): 22 s on 4 vCPUs (Intel Xeon).", "Together these used 10 vCPU-minutes."]}}